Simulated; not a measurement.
{"formula": "YP3O9", "space_group": "P2_1/m", "property": "refractive index and optical absorption", "method": {"name": "r²SCAN by independent particles, moved to HSE06's gap, without excitons, local fields, phonons or spin–orbit coupling", "program": "dft", "known_error": "In our tests on 54 crystals with direct gaps over 1.2 eV, it missed the refractive index measured below the gap by 3% on average, while Abbe numbers were about a quarter too high, and absorption near the edge was often only half the measured."}, "notes": ["The onsets share the error of HSE06's gap. In our tests on 19 crystals other than halides to which it gave over 6 eV, HSE06 missed the measured gap, mostly an edge of absorption, by 0.65 eV on average, and was usually too narrow.", "The remaining notes are on the crystal's structure and ground state.", "The gap in r²SCAN is typically 20 to 30% too narrow, by our tests."], "structure": {"cell": {"a": 7.008, "b": 9.714, "c": 11.047, "beta": 91.86}, "sites": [["Y", "2e", 0.1731, 0.25, 0.4633], ["Y", "2e", 0.3117, 0.25, 0.9815], ["P", "2e", 0.6851, 0.25, 0.3727], ["P", "2e", 0.8224, 0.25, 0.8949], ["P", "4f", 0.2663, 0.0102, 0.2326], ["P", "4f", 0.3271, 0.0339, 0.716], ["O", "2e", 0.4904, 0.25, 0.4228], ["O", "2e", 0.626, 0.25, 0.9424], ["O", "2e", 0.8524, 0.25, 0.4595], ["O", "2e", 0.989, 0.25, 0.9816], ["O", "4f", 0.1492, 0.0864, 0.32], ["O", "4f", 0.151, 0.6251, 0.1974], ["O", "4f", 0.2292, 0.0911, 0.6057], ["O", "4f", 0.2804, 0.0902, 0.8363], ["O", "4f", 0.2959, 0.6279, 0.723], ["O", "4f", 0.3279, 0.0839, 0.122], ["O", "4f", 0.449, 0.5503, 0.3052]], "relaxed_in": "r²SCAN", "starting_structure": "a measured one from the Crystallography Open Database"}, "values": {"refractive_index_at_long_wavelengths": 1.56, "electronic_permittivity": 2.43, "refractive_index_at_589_nm": 1.57, "refractive_index_at_589_nm_by_polarisation": {"along b": 1.55, "nearly perpendicular to the bc plane": 1.57, "at 4° from c": 1.58}, "birefringence_at_long_wavelengths": 0.025, "birefringence_at_589_nm": 0.026, "abbe_number": 76, "onset_of_direct_absorption_at_1_per_μm_eV": 8.42, "onset_above_band_gap_eV": 0.63, "onset_of_direct_absorption_at_10_per_μm_eV": 8.71, "direct_absorption_at_589_nm_per_μm": 0, "efficiency_of_an_ideal_solar_cell_0.5_μm_thick_by_direct_absorption_percent": 0.0}, "ground_state": {"method": "r²SCAN", "program": "dft", "energy_above_hull_meV_per_atom": 0, "magnetic_order": "none"}, "notes_on_the_results": {"notes": ["Every transition is moved up by 1.16 eV, which makes the least direct gap 7.80 eV, as in HSE06. That is also its band gap, to within 0.02 eV.", "The transition across r²SCAN's least direct gap, at Γ, is forbidden or nearly so: its Kane energy 2|p|²/m is under 0.01 eV. The first transition at that point whose mean Kane energy is 1 eV or more lies 1.02 eV higher.", "Direct absorption that is under 1 per μm, but can still matter in a thick piece, begins at the least direct gap of 7.80 eV.", "Some polarisation reaches 1 per μm at 8.40 eV, and at 8.54 eV all of them do, a spread of 0.14 eV. The first polarisation lies at 20° from c and the last along b, 90° apart.", "Up to 15 eV, the mean ε₂, smoothed, has peaks of 2.3 at 9.2 eV and 3.2 at 11.7 eV."]}, "run_times": {"this_property": ["HSE06 single point with band energies (52 atoms, 12 k-points, bands at 6 k-points): 44 s on 32 vCPUs (AMD EPYC).", "r²SCAN single point with independent-particle optics, 2 runs (52 atoms, 24 k-points): 34 s (1 k-point for the optics, 138 empty bands) and 12 min (201 empty bands) on 16 vCPUs (AMD EPYC).", "Together these used 3.8 vCPU-hours."]}}